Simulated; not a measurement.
{"material": "amorphous Ti₄₇La₂₀Al₁₈Nb₁₅ oxide", "nominal_atomic_percent": {"Al": 6.24, "La": 6.93, "Nb": 5.2, "O": 65.34, "Ti": 16.29}, "how_its_cells_were_made": "The learned potential PET-MAD-S 1.6 cooled 6 melts of about 98 atoms (starting temperature 2800 to 3500 K) at 61 to 77 K/ps, with its pressure corrected to DFT's, to 45% of their starting temperature, and then to 300 K in a few ps. VASP, in r²SCAN+rVV10 without spin, then relaxed each glass's atoms and volume at 0 K. Springs kept the hot anions from pairing. So fast a quench leaves more disorder than a real glass has, and the composition may really crystallise or unmix.", "cell": "Number 1 of 6. One cell's values scatter about the glass's.", "atoms_in_the_cell": {"Al": 6, "La": 7, "Nb": 5, "O": 64, "Ti": 16}, "structure": {"method": "A learned potential's quench, last relaxed in r²SCAN+rVV10 by our DFT code.", "cubic_cell_side_angstrom": 10.773, "positions_angstrom": {"Al": [[3.72, 2.5, 10.59], [3.3, 7.68, 6.35], [1.54, 0.71, 0.48], [9.16, 8.93, 4.18], [1.02, 3.88, 10.75], [9.14, 7.03, 6.73]], "La": [[6.19, 3.87, 1.89], [1.54, 5.23, 5.45], [3.85, 5.34, 8.84], [8.52, 2.18, 10.19], [5.36, 8.34, 3.46], [7.88, 3.33, 6.29], [6.5, 8.95, 7.4]], "Nb": [[7.36, 5.53, 9.21], [10.21, 5.19, 1.98], [10.54, 0.26, 8.14], [3.28, 5.49, 1.91], [4.31, 0.26, 1.45]], "O": [[5.53, 2.4, 6.05], [9.96, 1.12, 6.5], [4.86, 7.15, 7.26], [1.3, 9.6, 1.09], [7.93, 2.18, 1.74], [2.59, 8.82, 9.33], [10.76, 8.89, 3.38], [1.95, 0.68, 7.23], [8.98, 0.05, 8.97], [6.04, 10.1, 5.33], [8.81, 4.35, 8.42], [5.57, 10.76, 2.87], [6.6, 7.18, 5.22], [5.7, 9.09, 9.57], [5.15, 1.83, 0.7], [0.76, 7.3, 10.14], [1.05, 0.3, 4.74], [5.03, 6.09, 2.28], [8.29, 5.17, 2.56], [0.17, 5.15, 3.62], [2.71, 0.82, 2.03], [10.49, 2.33, 8.83], [3.13, 4.5, 3.48], [3.15, 9.46, 4.05], [5.74, 6.36, 9.81], [10.15, 6.97, 1.63], [3.38, 0.53, 10.33], [9.06, 9.24, 0.69], [6.55, 8.05, 1.25], [2.36, 6.69, 7.51], [1.1, 0.21, 9.56], [6.26, 4.92, 7.51], [10.09, 3.87, 0.47], [4.68, 0.32, 8.02], [7.49, 1.7, 4.47], [5.01, 2.59, 3.49], [3.48, 6.8, 0.05], [8.89, 5.67, 5.56], [1.95, 2.45, 0.15], [7.06, 2.02, 8.2], [7.89, 7.1, 7.95], [4.05, 6.88, 4.94], [3.93, 4.18, 0.61], [7.01, 4.05, 10.37], [2.03, 2.85, 5.14], [0.24, 9.16, 7.76], [3.86, 1.07, 5.03], [4.17, 2.96, 8.94], [8.15, 7.77, 3.25], [10.07, 2.47, 3.93], [3.23, 9.36, 6.8], [8.92, 10.43, 3.22], [8.32, 6.49, 10.56], [6.52, 4.74, 4.65], [3.93, 4.53, 6.08], [1.62, 7.64, 5.24], [4.1, 9.13, 1.11], [10.57, 0.89, 1.25], [8.99, 8.53, 5.84], [1.4, 5.05, 1.23], [10.59, 6.36, 7.5], [1.35, 4.55, 9.15], [10.72, 3.64, 6.44], [2.36, 7.27, 2.31]], "Ti": [[10.61, 4.03, 8.19], [3.87, 3.09, 4.82], [8.38, 7.64, 1.2], [2.13, 8.11, 0.22], [5.39, 5.85, 5.94], [5.23, 7.95, 10.76], [7.78, 6.05, 4.23], [1.75, 8.39, 3.64], [5.75, 0.91, 4.55], [8.73, 1.49, 3.16], [10.32, 9.96, 1.75], [0.39, 1.92, 5.29], [2.63, 10.67, 5.56], [2.9, 10.53, 8.58], [5.32, 1.98, 7.85], [0.93, 7.6, 8.35]]}}, "density": {"method": "The volume that VASP's r²SCAN+rVV10 gave after the learned potential's quench.", "known_error": "It was 4% from the measured density (root mean square) in 45 oxide glasses and dense films.", "g_per_cm3": 4.5}, "thermal_conductivity": {"method": "Calculated by the harmonic theory of Allen and Feldman, in r²SCAN+rVV10 without spin, by our plane-wave PAW DFT code. That relaxed the cell's atoms again at its volume, to 0.003 eV/Å, and found its force constants by perturbation theory, at 500 eV and Γ. They were interpolated to 4×4×4 wavevectors, with the long-ranged forces of the Born charges. A mode's diffusivity sums its couplings to the others by the heat flux, and we gave that sum's delta function a Gaussian's standard deviation of 1.2 meV, which is four spacings of the lower half of the modes. The modes have Bose–Einstein statistics, and the structure is frozen at every temperature. Anharmonicity, the long free paths of sound waves, any electrons' heat and a film's interfaces are left out.", "known_error": "It usually reads low, and it failed its check on films. For about 55 bulk oxide glasses at room temperature, it gave a median 0.8 of the measured value, and 0.65 to 1.1 for eight in ten. About a quarter of those were measured as diffusivities, which we multiplied by our own heat capacities. For 19 oxide and nitride films the median was 0.8 too, but that range was 0.5 to 1.6, and it predicted the changes between one laboratory's films no better than assuming none. In–Zn and In–Ga–Zn oxides read 0.45 to 0.75, and no oxide of Hf or Zr could be checked. Other temperatures are nearly unchecked, and the cold values can be much lower still, as Si₃N₄'s was at 100 K.", "at_300_k_w_per_m_k": 0.888, "along_x_y_and_z_at_300_k_w_per_m_k": [0.86, 0.906, 0.897], "by_temperature_w_per_m_k": {"100 K": 0.413, "150 K": 0.594, "200 K": 0.724, "250 K": 0.819, "300 K": 0.888, "400 K": 0.976, "500 K": 1.03, "600 K": 1.06}}, "dielectric_response": {"method": "Perturbation theory in r²SCAN+rVV10 by our DFT code, on a shifted 2×2×2 mesh, with the ions' part from the harmonic modes at Γ. One soft mode can dominate that part in a cell.", "known_error": "These weren't themselves checked against measurements. In 356 oxide cells both constants were a median 2% above those of a method in VASP, whose static constant erred by about 25% against measured oxides. That one was 1.6 to 1.8 times too high for five of nine films with much La or Zr, and only 0.4 to 0.6 of the four highest measured constants, those of Nb₂O₅, SrTa₂O₆, LaLuO₃ and a bismuth borate.", "electronic_dielectric_constant": 4.46, "static_dielectric_constant": 21.2, "mean_born_charges_e": {"Al": 2.96, "La": 4.43, "Nb": 5.97, "O": -2.42, "Ti": 4.75}}, "run_times": ["r²SCAN+rVV10 relaxation, perturbation theory with a field and Allen–Feldman sums in our DFT code (98 atoms): 427 s on 16 vCPUs (AMD EPYC)."]}